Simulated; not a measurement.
{"formula": "AgHgAsS3", "space_group": "Cc", "property": "second-order optical susceptibility", "method": {"name": "r²SCAN perturbation theory to third order, for the electrons at low frequency with the ions held", "program": "The DFT code, with our own scripts for the figures over directions", "known_error": "In our tests on 17 crystals with gaps over 1.5 eV in r²SCAN, a main entry was typically 15% from the one measured with infrared light and at worst 3 times it, in NaNO₂, and small entries were far rougher."}, "notes": ["The response has local fields but no excitons, and keeps r²SCAN's own gap, which is about 1.5 eV on its k-mesh, though a mesh can miss the band edges.", "d is half of χ⁽²⁾, in Voigt's notation with x along a, y along b and z normal to both. Symmetry, and Kleinman's at low frequency, gives the entries that aren't listed, and all change sign in the inverted crystal.", "A powder's d is Kurtz and Perry's root mean square over orientations, which ignores phase matching. The largest d is a size, without its sign.", "The tests that give the known error had no compound of Hg.", "The values leave out spin–orbit coupling.", "The remaining notes are on the crystal's structure and ground state.", "r²SCAN puts Cu's and Ag's filled d levels too high, so such a compound's gap is typically 0.6 to 1.1 eV too narrow, and can close."], "structure": {"cell": {"a": 6.701, "b": 11.339, "c": 7.848, "beta": 114.13}, "sites": [["Ag", "4a", 0, 0.0195, 0], ["Hg", "4a", 0.0231, 0.3189, 0.5332], ["As", "4a", 0.0278, 0.3528, 0.0485], ["S", "4a", 0.3953, 0.375, 0.1936], ["S", "4a", 0.4268, 0.0093, 0.1742], ["S", "4a", 0.469, 0.2855, 0.7377]], "relaxed_in": "r²SCAN", "starting_structure": "a measured one from the Crystallography Open Database"}, "values": {"powder_d_pm_per_V": 37.5, "largest_d_with_pump_and_harmonic_polarised_alike_pm_per_V": 56.9, "light_polarised_for_that_d": "at θ = 75° from z and φ = 122° from x", "d_pm_per_V": {"d12": -44.5, "d33": -40.6, "d11": 24.9, "d31": 23.3, "d32": 22.3, "d13": 12.3}, "refractive_indices_for_light_polarised": {"at θ = 45° from z and φ = 0° from x": 2.703, "at θ = 45° from z and φ = 180° from x": 2.904, "along b": 2.963}, "miller_ratio_pm_per_V": 0.102}, "ground_state": {"method": "r²SCAN", "program": "dft", "energy_above_hull_meV_per_atom": 4, "magnetic_order": "none"}, "notes_on_the_results": {"notes": ["Miller's ratio is the powder's d over the cube of the mean linear susceptibility. The run bounds its own numerical error at 0.19 pm/V in an entry of d."]}, "run_times": {"this_property": ["r²SCAN DFPT Raman tensors and χ⁽²⁾ with their ground state (12 atoms, 48 k-points, 5×5×5 k-mesh for the density and further k-points of its own for the field's response): 9.1 min on 16 vCPUs (Intel Xeon)."]}}